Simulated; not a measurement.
{"material": "amorphous Zr₈₈Si₁₂ oxide", "family": "amorphous high-κ oxides", "design": {"base": "Zr", "second": "Si", "second_percent": 12, "third": null, "third_percent": 0, "fourth": null, "fourth_percent": 0, "nitrogen": 0}, "nominal_atomic_percent": {"O": 66.67, "Si": 4.0, "Zr": 29.33}, "method": "One cell of this glass, which learned potentials quenched from the melt and DFT then relaxed. One cell's values scatter about the glass's. Springs kept the hot anions from pairing. So fast a quench leaves more disorder than a real glass has, and the composition may really crystallise or unmix. VASP then calculated the cells in r²SCAN+rVV10 at one k-point, without spin. A cell counts as relaxed if no force is over 0.15 eV/Å. A learned potential proposes how the ions follow a strain or a field, and directions in which it slides are pinned. That can leave one cell's modulus a fifth too high. The moduli are Voigt's averages, an upper bound. Neighbours are counted within 1.32 times the cation's usual distance to its three nearest anions, and their means are over the cations. The mean bond length averages each kind of bond's median. The formation energy is from the elements' crystals and molecules, whose runs had their own cutoff and k-meshes, with no correction. The electrons' responses are plain r²SCAN's. The spectrum is of independent electrons on a finer mesh, with the empty bands raised by HSE06's shift. Tauc's line is fitted where α is 30,000 to 200,000 per cm, and no gap is given where it ends well below the cells' lowest transitions. The index is at 633 nm, from ε∞ in a finite field, with that spectrum's dispersion.", "check_against_measurements": {"summary": "Against measurements on dense films and bulk glasses of oxides and oxynitrides, this method's mean error, and its root-mean-square error in a change, were: density 1% low and 5% (45 cases); Young's modulus 18% low and 21% (29 cases); index 1% high and 3% (34 cases); dielectric constant κ 3% low and 37% (76 cases); Tauc gap 13% low and 23% (31 cases, and 1 with no value). Over amorphous materials of all sorts, they were 1% high and 2% for 50 bond lengths, and 1% high and 13% for 53 coordination numbers. No formation energy or thermal conductivity was compared.", "properties": {"density": {"bar": "met", "least_change_taken_as_resolved": "12%"}, "Young's modulus": {"bar": "missed, with an error in a change of 21% (23% among films), against a bar of 11% and 64% for predicting no change", "least_change_taken_as_resolved": "26%"}, "refractive index": {"bar": "missed, with an error in a change of 4.1% among films, against a bar of 3.5% and 19% for predicting no change", "least_change_taken_as_resolved": "7%"}, "dielectric constant κ": {"bar": "missed, with an error in a change of 37% (45% among films), against a bar of 15% and 90% for predicting no change", "least_change_taken_as_resolved": "57%"}, "Tauc gap": {"bar": "missed, with an error in a change of 23%, against a bar of 9% and 39% for predicting no change", "least_change_taken_as_resolved": "26%"}, "mean bond length": {"bar": "missed, with an error in a change of 2.7% among films, against a bar of 2% and 22% for predicting no change", "least_change_taken_as_resolved": "4%"}, "mean coordination number": {"bar": "missed, with an error in a change of 13% (15% among films), against a bar of 10% and 69% for predicting no change", "least_change_taken_as_resolved": "17%"}}}, "known_limit": "In the comparison with measurements, five of nine films with much La or Zr had a calculated κ of 1.6 to 1.8 times the measured one, though two of LaLuO₃ had a third too little. So a rise in κ that comes from adding either may not be real.", "atoms_in_the_cell": {"O": 66, "Si": 4, "Zr": 29}, "density_g_per_cm3": 5.201, "youngs_modulus_gpa": 128.611, "mean_coordination": 6.212, "mean_bond_length_angstrom": 2.092, "formation_energy_ev_per_atom": -3.551, "static_dielectric_constant": 22.808, "refractive_index": 2.135, "tauc_gap_ev": 5.093, "bulk_modulus_gpa": 113.434, "shear_modulus_gpa": 49.05, "electronic_dielectric_constant": 4.406, "hse06_gap_between_levels_at_gamma_ev": 4.901, "failures": [], "structure_from_the_learned_potential": {"cubic_cell_side_angstrom": 10.811, "positions_angstrom": {"O": [[5.718, 8.114, 6.158], [9.691, 9.8, 3.139], [5.459, 10.536, 7.362], [7.983, 10.369, 8.528], [5.031, 5.951, 1.67], [2.085, 7.172, 10.478], [2.989, 6.849, 4.834], [4.811, 9.107, 3.981], [1.272, 9.894, 0.687], [4.916, 1.635, 9.24], [8.237, 4.378, 1.382], [3.57, 3.308, 7.385], [10.54, 10.072, 6.287], [0.388, 1.33, 3.66], [2.278, 0.134, 9.29], [6.747, 10.502, 3.199], [8.078, 9.542, 5.724], [0.873, 2.902, 9.24], [0.748, 5.8, 8.618], [7.579, 1.126, 5.629], [8.603, 7.08, 4.791], [8.833, 7.709, 8.226], [2.195, 8.763, 6.305], [6.008, 2.596, 7.08], [1.273, 4.962, 0.711], [6.172, 8.687, 9.374], [10.477, 5.805, 2.887], [3.287, 8.889, 8.529], [3.762, 5.915, 7.902], [8.646, 2.184, 8.702], [10.759, 3.31, 1.847], [4.921, 1.193, 5.112], [3.507, 8.559, 1.741], [5.943, 3.493, 0.774], [8.616, 1.811, 2.777], [5.86, 4.73, 5.93], [10.162, 6.966, 10.541], [2.611, 6.085, 2.501], [9.307, 4.449, 9.874], [10.389, 0.842, 1.292], [3.595, 4.172, 10.0], [3.376, 3.602, 1.946], [6.803, 4.237, 9.198], [4.581, 10.319, 0.001], [8.741, 9.48, 0.404], [0.294, 7.047, 5.476], [7.266, 6.663, 10.645], [10.536, 0.057, 8.768], [10.068, 2.083, 6.485], [2.932, 0.262, 3.092], [5.997, 6.352, 3.842], [7.262, 1.009, 0.131], [6.197, 8.646, 1.288], [4.932, 1.304, 1.837], [4.584, 7.18, 10.303], [6.43, 6.302, 7.816], [2.545, 3.156, 4.351], [8.013, 4.476, 4.431], [2.355, 1.681, 0.616], [9.012, 5.015, 7.015], [2.269, 0.94, 6.573], [0.988, 3.903, 6.835], [0.175, 3.868, 4.382], [5.717, 3.265, 3.565], [1.14, 8.771, 3.924], [0.615, 8.503, 8.915]], "Si": [[10.185, 1.969, 2.513], [6.079, 7.748, 10.764], [0.708, 7.041, 9.623], [1.733, 7.79, 5.138]], "Zr": [[1.465, 10.027, 7.634], [10.105, 5.269, 1.009], [6.489, 4.715, 2.376], [0.867, 1.137, 10.329], [9.425, 9.182, 9.439], [4.175, 2.375, 0.255], [2.222, 4.421, 8.386], [9.835, 5.367, 4.955], [3.962, 2.073, 3.435], [8.263, 10.728, 1.878], [6.812, 2.944, 5.22], [8.17, 6.029, 8.939], [4.763, 7.729, 7.975], [4.91, 10.069, 2.135], [7.686, 3.072, 10.528], [10.013, 3.496, 8.074], [8.932, 0.451, 6.989], [6.172, 10.115, 5.273], [1.11, 10.344, 2.63], [2.922, 9.172, 10.529], [6.848, 6.483, 5.648], [5.327, 4.421, 7.843], [3.309, 5.705, 0.581], [4.307, 1.406, 7.153], [1.574, 4.386, 2.822], [6.173, 10.781, 9.45], [4.212, 7.22, 3.27], [9.765, 8.779, 4.86], [1.066, 2.339, 5.54]]}}, "structure_relaxed_by_dft": {"cubic_cell_side_angstrom": 10.679, "positions_angstrom": {"O": [[5.743, 7.916, 6.052], [9.634, 9.541, 2.924], [5.451, 10.311, 7.241], [7.957, 10.373, 8.489], [4.997, 5.741, 1.6], [2.27, 7.264, 10.296], [2.954, 6.539, 4.597], [4.608, 8.951, 3.941], [0.641, 9.822, 0.226], [4.845, 1.618, 9.099], [8.236, 4.419, 1.522], [3.579, 3.213, 7.029], [10.56, 9.888, 6.009], [0.336, 1.165, 3.684], [2.193, 0.37, 8.946], [6.603, 10.279, 3.096], [8.077, 9.265, 5.57], [1.086, 2.943, 8.859], [0.788, 5.705, 8.574], [7.514, 0.952, 5.52], [8.624, 6.815, 4.745], [8.771, 7.799, 8.268], [2.474, 8.496, 6.205], [6.045, 2.429, 7.117], [1.255, 5.071, 0.578], [5.991, 8.592, 9.412], [10.563, 5.731, 3.006], [3.358, 8.962, 8.477], [3.697, 5.855, 7.62], [9.361, 2.175, 9.554], [0.088, 3.347, 1.73], [4.896, 1.181, 5.079], [2.766, 9.121, 1.671], [5.895, 3.423, 0.811], [8.423, 1.97, 2.779], [5.768, 4.565, 5.994], [10.214, 7.117, 10.508], [2.681, 6.183, 2.211], [9.286, 4.668, 9.848], [10.206, 0.981, 1.412], [3.614, 4.01, 9.631], [3.22, 3.531, 1.79], [7.004, 4.005, 9.063], [4.485, 10.432, 0.08], [8.25, 9.408, 0.396], [0.407, 6.908, 5.465], [7.265, 6.656, 0.025], [10.431, 0.008, 8.482], [9.808, 2.042, 6.665], [2.845, 0.407, 3.241], [5.989, 6.217, 3.826], [7.136, 1.079, 0.197], [5.371, 8.226, 1.385], [4.835, 1.399, 1.977], [4.721, 6.644, 9.902], [6.358, 6.18, 7.811], [2.26, 3.263, 4.295], [7.877, 4.39, 4.561], [2.231, 1.256, 0.632], [8.856, 5.061, 7.033], [2.223, 0.904, 6.311], [0.704, 4.077, 6.434], [10.288, 3.36, 4.12], [5.543, 3.298, 3.641], [1.188, 8.647, 3.867], [0.733, 8.371, 8.653]], "Si": [[10.05, 2.22, 2.731], [5.887, 7.511, 0.007], [0.867, 7.002, 9.521], [1.839, 7.618, 5.015]], "Zr": [[1.518, 9.849, 7.389], [10.024, 5.383, 1.046], [6.438, 4.615, 2.435], [0.549, 1.265, 10.087], [9.488, 9.133, 9.57], [4.04, 2.163, 0.272], [2.251, 4.438, 7.874], [9.825, 5.137, 5.046], [3.799, 2.156, 3.552], [8.182, 0.034, 1.911], [6.706, 2.781, 5.229], [8.086, 6.092, 8.897], [4.677, 7.652, 7.817], [4.56, 10.086, 2.204], [7.737, 3.065, 10.663], [9.955, 3.574, 8.155], [8.897, 0.156, 6.797], [6.125, 9.885, 5.189], [1.078, 10.226, 2.389], [2.647, 9.481, 10.311], [6.879, 6.201, 5.672], [5.326, 4.226, 7.946], [3.34, 5.553, 0.356], [4.211, 1.274, 7.116], [1.632, 4.515, 2.725], [6.174, 10.643, 9.389], [4.314, 7.07, 3.132], [9.774, 8.502, 4.641], [0.842, 2.17, 5.438]]}}, "run_times": ["melt and quench on the learned potential PET-MAD-S 1.6 (with VASP's single points, to correct its pressure), 6 runs (99 atoms): 5,197 to 5,425 s each on 4 vCPUs (AMD EPYC).", "r²SCAN+rVV10 relaxation in VASP, 6 runs (99 atoms): 520 to 819 s each on 16 vCPUs (AMD EPYC, Intel Xeon).", "r²SCAN response to a field in VASP, 4 runs (99 atoms): 1,145 to 1,994 s each on 16 vCPUs (AMD EPYC, Intel Xeon).", "r²SCAN+rVV10 force constants in VASP, 4 runs (99 atoms): 481 to 599 s each on 16 vCPUs (AMD EPYC, Intel Xeon).", "r²SCAN+rVV10 elastic constants in VASP, 6 runs (99 atoms): 907 to 1,068 s each on 16 vCPUs (AMD EPYC, Intel Xeon).", "HSE06 levels in VASP, 4 runs (99 atoms): 164 to 330 s each on 16 vCPUs (AMD EPYC, Intel Xeon).", "r²SCAN optical spectrum in VASP, 4 runs (99 atoms): 548 to 1,098 s each on 16 vCPUs (AMD EPYC, Intel Xeon)."]}